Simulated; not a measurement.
{"step": "CCCHO* + O* → CCCO* + OH*", "face": "Rh(211)", "about": "Part of a network of reactions for the thermal atomic layer deposition of Rh on itself. The slab was cut from the crystal at rev-vdW-DF2's lattice (a = 3.811 Å), and is 8.4 Å thick, with its lowest 50% of atoms held. It has (111) terraces three atoms wide, between (100) steps. In rev-vdW-DF2's tests of this slab with Cl, CO and an adatom, a finer k-mesh than the energies' moved an energy of adsorption by up to 0.02 eV (1.3%), a wider cell (where the site was the same) by 0.006 eV (0.4%), and more held layers by 0.03 eV (1.7%), where the percentages are of those energies' mean size. The clean slab has no moment in rev-vdW-DF2, but r²SCAN+rVV10 has a magnetic state that is 2 meV an atom lower, which isn't used.", "method": "Plane-wave PAW DFT in our DFT code. rev-vdW-DF2 made the structures and vibrations, from starts that learned potentials proposed, and r²SCAN+rVV10, optB88-vdW and RPBE are single points on those structures. optB88-vdW is close kin to rev-vdW-DF2, so their agreement shows little, and RPBE has no dispersion, so it binds large fragments too weakly. A star marks what is adsorbed. Each fragment is alone in its cell on a clean face, where a film that grows is crowded and rough. Energies are electronic, with no zero-point energy unless they say so. The slab is Rh72, with its lowest 36 atoms held, in a cell of 1.07 nm² by 25 Å, with a dipole correction. Its k-mesh is 2×2 shifted for structures and 3×3 for energies, which are extrapolated from a Gaussian smearing of 0.2 eV. Each energy had a search for lower electronic states. rev-vdW-DF2's also tested for a magnet, and the other methods have spin only where it found one. Wavenumbers are with the slab held still, so by the reduced mass the stretch of a bond to one of its atoms is too low, by up to about half where that atom is much the lighter. Reactants and products are each at their lowest found, and apart, from runs that aren't among those timed here. Atoms count as bonded within 1.22 times the sum of their covalent radii plus 0.1 Å, and hollows of different stacking aren't told apart.", "search": "The learned potential PET-MAD began 18 scans and 40 guesses with the bonds half made, and refined the lowest, which it also tried at 24 other places. Another learned potential climbed from 32 copies of the lowest tops. DFT tried 2 of the lowest paths, and a lower one may exist. Moves between sites and conformers are taken to be faster than the step. One calculator jumped between all these structures, which is the likely cause of any warning on its trajectory's energy.", "known_errors": ["Against 15 barriers of small molecules on Ru, Rh, Ir and NiAl, derived from measurements (three are those of functionals that match molecular beams, one of them RPBE), the mean absolute error was 0.41 eV (46% of the mean size) in rev-vdW-DF2, 0.50 (55%) in r²SCAN+rVV10, 0.35 (39%) in optB88-vdW and 0.16 (18%) in RPBE. On average rev-vdW-DF2 put the 7 from the gas 0.56 eV (77%) too low, the 5 splittings on the surface 0.29 eV (31%) too low and the 3 recombinations 0.28 eV (22%) too high. In rev-vdW-DF2, 29 differences between them of over 0.2 eV (0.87 on average) were 58% off, and 86% had the right sign. So rev-vdW-DF2 missed our pass mark (0.2 eV and 25%, with differences under 50% off and 85% right in sign). RPBE met it. Trends between faces are barely tested. No measured case had a halogen, a precursor or a large ligand, or was on Mo or a silicide.", "A random 162 steps were searched again on PET-MAD alone, about three times as hard and from another seed. In rev-vdW-DF2 its top was over 0.1 eV lower (about 14% of a typical barrier) in 24, and that much higher in 11. Only 10 of the lower ones were converged saddles that lead to the products, and those were at most 0.5 eV lower.", "As a test of the program alone, VASP made r²SCAN+rVV10 single points on the same structures for 1099 steps of smaller fragments without spin. Its barriers differed from our DFT code's by a mean 0.004 eV (0.6% of their mean size), and by at most 0.03."], "outcome": "The top is a saddle that was converged on DFT's forces, with a negative curvature along its mode. DFT relaxations from its two sides gave the structures before and after it. Those could stop at 0.05 eV/Å, so either may be a shelf and no true minimum.", "top_above_the_reactants_eV": {"rev-vdW-DF2": 1.19, "r²SCAN+rVV10": 1.21, "optB88-vdW": 1.23, "RPBE": 1.31, "range": "0.12 eV, 10% of their mean size (0.04 eV without RPBE)"}, "reaction_energy_eV": {"rev-vdW-DF2": -0.52, "r²SCAN+rVV10": -0.58, "optB88-vdW": -0.51, "RPBE": -0.81, "range": "0.30 eV, 50% of their mean size (0.07 eV without RPBE)", "signs": "agree"}, "rates": {"about": "By transition-state theory, at kT/h over the highest in free energy of the top and the two sides, with no tunnelling, diffusion or count of equivalent paths. Where two fragments meet, a constant is per site, and is to be multiplied by both coverages. The adsorbate's atoms vibrate harmonically on a rigid slab, with imaginary modes and those under 50 cm⁻¹ raised to that, which understates the entropy of what is loosely bound.", "°C": [200, 300, 400], "forward": {"rev-vdW-DF2_zero_point_change_to_the_top_eV": -0.16, "rev-vdW-DF2_prefactor_over_the_top_at_300_°C_per_s": "5.0e+12", "log10_rate_constant_per_s": {"rev-vdW-DF2": [1.6, 3.6, 5.0], "r²SCAN+rVV10": [1.4, 3.5, 4.9], "optB88-vdW": [1.2, 3.3, 4.7], "RPBE": [0.4, 2.6, 4.1], "range": [1.2, 1.0, 0.9], "range_without_RPBE": [0.4, 0.3, 0.3]}}, "backward": {"rev-vdW-DF2_zero_point_change_to_the_top_eV": -0.15, "rev-vdW-DF2_prefactor_over_the_top_at_300_°C_per_s": "1.7e+12", "log10_rate_constant_per_s": {"rev-vdW-DF2": [-4.4, -1.5, 0.6], "r²SCAN+rVV10": [-5.2, -2.1, 0.0], "optB88-vdW": [-4.7, -1.7, 0.4], "RPBE": [-8.7, -5.0, -2.5], "range": [4.3, 3.5, 3.1], "range_without_RPBE": [0.8, 0.6, 0.6]}}}, "in_rev-vdW-DF2": {"apart": {"CCCHO*": "C to 4 Rh; C to 2 Rh; O to 1 Rh", "O*": "O to 2 Rh", "CCCO*": "C to 3 Rh; C to 2 Rh; C to 1 Rh", "OH*": "O to 2 Rh"}, "along_the_path": {"before": {"eV_against_the_top_on_the_structures_mesh": -1.1, "parting_C3–H4_Å": 1.1, "forming_H4–O6_Å": 3.14, "bonded": "C to 4 Rh; C to 2 Rh; O to 1 Rh; O to 2 Rh"}, "top": {"eV_against_the_top_on_the_structures_mesh": 0.0, "parting_C3–H4_Å": 1.5, "forming_H4–O6_Å": 1.13, "bonded": "C to 4 Rh; C to 2 Rh; O to 1 Rh; O to 2 Rh"}, "after": {"eV_against_the_top_on_the_structures_mesh": -1.42, "parting_C3–H4_Å": 2.53, "forming_H4–O6_Å": 0.99, "bonded": "C to 4 Rh; C to 2 Rh; C to 1 Rh; O to 2 Rh"}}, "at_the_top": {"bonds_to_the_slab_Å": {"C1–Rh(s)": [2.04, 2.08, 2.21, 2.22], "C2–Rh(s)": [2.1, 2.14], "O5–Rh(s)": [2.17], "O6–Rh(s)": [1.99, 2.03]}, "own_bonds_Å": {"C1–C2": 1.41, "C2–C3": 1.45, "C3–O5": 1.24, "H4–O6": 1.13}, "bader_charge_e": -1.28, "bader_charges_e": {"C1": -0.36, "C2": -0.2, "C3": 0.73, "H4": 0.46, "O5": -1.04, "O6": -0.87}, "work_function_eV": {"clean": 5.15, "with_it": 5.38}, "d_band_centre_of_the_bonded_atoms_when_clean_eV": -1.75, "largest_move_of_a_slab_atom_Å": 0.14, "wavenumbers_cm-1": "829i 121 206 234 267 300 322 344 372 418 495 523 713 886 1081 1239 1337 1509", "structure_Å": "C1 0.00 0.00 0.18; C2 1.28 0.46 0.56; C3 2.26 -0.25 1.36; H4 1.84 -1.66 1.68; O5 3.48 -0.04 1.42; O6 1.41 -2.68 1.48; Rh(s) -0.59 1.27 -1.36; Rh(s) 1.53 -0.47 -1.35; Rh(s) 0.02 -2.21 0.07; Rh(s) -1.98 -0.48 0.04; Rh(s) 1.84 2.12 -0.60; Rh(s) 4.03 0.42 -0.63; Rh(s) 2.19 -3.85 0.08"}}, "run_times": ["a search for a fragment's poses with the learned potential PET-MAD (77 atoms): 587 s on 16 vCPUs (AMD EPYC).", "a search for a step's saddles with the learned potential PET-MAD (78 atoms): 1,653 s on 16 vCPUs (AMD EPYC).", "rev-vdW-DF2 search for a saddle and its ends in our DFT code, with the learned potential PET-MAD choosing the steps (78 atoms): 2,594 s on 16 vCPUs (Intel Xeon).", "rev-vdW-DF2 relaxation of a slab in our DFT code (72 atoms): 34 s on 16 vCPUs (AMD EPYC).", "rev-vdW-DF2 single point on a slab in our DFT code, with a search for lower electronic states, 3 runs (72 to 78 atoms): 25 to 1,011 s each on 16 vCPUs (AMD EPYC, Intel Xeon).", "r²SCAN+rVV10 single point on a slab in our DFT code, with a search for lower electronic states, 2 runs (72 to 78 atoms): 122 to 206 s each on 16 vCPUs (AMD EPYC).", "optB88-vdW single point on a slab in our DFT code, with a search for lower electronic states, 2 runs (72 to 78 atoms): 38 to 93 s each on 16 vCPUs (AMD EPYC).", "RPBE single point on a slab in our DFT code, with a search for lower electronic states, 2 runs (72 to 78 atoms): 29 to 69 s each on 16 vCPUs (AMD EPYC).", "searches for saddles and their ends with a learned potential, and not DFT (78 atoms): 46 s on one shared H100.", "rev-vdW-DF2 force constants of an adsorbate by finite differences in our DFT code (78 atoms): 1,115 s on 16 vCPUs (Intel Xeon)."]}